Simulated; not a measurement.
{"what": "Modifying a surface, as before an etch: added F, on bare 4H-SiC(11-20)", "coverage": "16 F atoms in the cell, which is 14.9 per nm², or 8 for each (1×1) cell of the unreconstructed face", "series": "The coverage changes, through 2, 4, 8, 12, 16, 20, 24 and 32 in the cell.", "method": "Plane-wave PAW DFT in our DFT code, with a smooth cutoff centred on 570 eV, a Γ-centred 3×3 mesh, a dipole correction, and Gaussian smearing of 0.02 eV, extrapolated to zero. Slabs and gases were relaxed in r²SCAN+rVV10. RPBE, rev-vdW-DF2 and HSE06 are single points on the r²SCAN+rVV10 structures and lattice, and of those only rev-vdW-DF2 has dispersion. The cell keeps the untreated lattice, so a modified layer can be strained. Energies have no zero-point, thermal or spin–orbit terms, and none is a barrier. Each slab's energy had a search for lower electronic states, spin-polarised ones included (a lighter one in HSE06). Each gas is the lowest of a few shapes, in each functional's own lowest spin, which needn't be the measured ground state.", "starting_surface": "C₅₆Si₅₆, over 107.2 Å². The slab was cut from the bulk crystal, with 7 atomic layers and a bare, relaxed back. The lowest 3 are held. The best arrangements from annealing with the learned potential PET-MAD-S were at most 0.01 eV lower in DFT.", "search": "Basin hopping with short anneals, on the learned potentials PET-MAD-XS and PET-MAD-S (1.6), which have no spin, tried 16,769 structures, with the added atoms on the surface, in its bonds and beneath it. From the lowest, 200 more were tried on another learned potential. The lowest structures at a neighbouring coverage (after a further search) and with other added elements were also tried here, first on a learned potential. The surface's own atoms could move, but none was added or lost. A structure didn't count if a molecule had come off, if two like added atoms had bonded, if one lay among the held atoms, or if it stood over 6 Å above the starting top. DFT calculated 19 of them and relaxed 2, with PET-MAD-S choosing the optimiser's steps. DFT ranked them without spin, apart from the few that had a search for lower states, and then tried 2 of the others again with spin. The lowest in this cell needn't be the real surface's form, nor one that it can reach.", "known_errors": "This kind's check against measurements passed for structures, and missed for energies and levels. In r²SCAN+rVV10, 25 bond lengths of adatoms on metals, Si and Ge were off by a mean 1.3% (0.03 Å), and the commonest site was right in all 30 layers, though for I on Ni(100) the lowest structure was a rebuilt one, and not the measured overlayer. It overbound H, O, Cl and I on metals by a mean 12% of the bond to the free atom (0.41 eV in 14 cases, against a mark of 8%), and by 28% in the four with a halogen. On those 14, rev-vdW-DF2 erred by 12% and RPBE by 5%. They take the lowest calculated coverage, which can be below the measured one. In r²SCAN+rVV10, eight changes of a work function, ionisation energy or electron affinity were off by a mean 38% (0.51 eV, against a mark of 25%), and 11 of 12 measured signs were right. The largest error was 87% (2.6 eV), for O on diamond, where the search found a rebuilt layer that the real surface needn't have. No binding energy was checked on a semiconductor. Against nine measured enthalpies of reactions among main-group gases, the bare electronic energies were off by a mean 2% (0.16 eV) in r²SCAN+rVV10, 8% in RPBE, 5% in rev-vdW-DF2 and 2% in HSE06. Against four of tungsten's fluorides, which also lack spin–orbit coupling, r²SCAN+rVV10 overbound by a mean 7% (0.9 eV). Removal energies haven't been checked against measurements, and aren't etch rates. They can jump by several eV between coverages, with how well the hole heals. Of about 1,600 whose remaining atoms another calculation also reached, a fifth were over 10% lower with the rest in its lowest known form. RPBE's removal energies can be far below the others'. In one test each on Si, TiN and HfO₂, relaxing the slabs in RPBE at its own volume raised them by 1, 5 and 19% (up to 0.65 eV), which closed under a fifth of that difference. A second search, twice as hard and from another seed, ended over 0.05 eV a cell above or below the first in 3 of 78 plain overlayers, and in 33 of 76 rebuilt layers. Those 33 differed by a median 3% of the mean reaction energy (0.04 eV), and four by over 10%. On the same structures and one k-point, VASP differed from our DFT code by a mean 0.7% in both 173 reaction energies (0.01 eV) and 100 removal energies (0.03 eV). Lower structures can still have been missed. A rebuilt layer's shift of levels depends on the structure that its search ended in, which all the methods share. In 76 such layers a second search moved it by a mean 22% (0.24 eV) in r²SCAN+rVV10, and by up to 2 eV, with a change of sign. It moved 78 plain overlayers' shifts by a mean 4%, and seven of those by 0.05 to 0.5 eV.", "lowest_structure_in_r²SCAN+rVV10": "Back bonds broken in the cell: 10. Added atoms that lie beneath a neighbour: 0. Atoms other than H, N, O, S and halogens that lie over 1.2 Å from the starting places that they best match: 2 C (up to 2.5 Å) and 2 Si (up to 3.3 Å; 2 lifted by over 1.5 Å, and at most 1.9). New bonds among the surface's own atoms: 4 C–C and 2 C–Si.", "reaction_energies_eV (negative is downhill)": [{"reaction": "1/2 F₂(g) → F(surface)", "mean_from_the_starting_surface": {"r²SCAN+rVV10": -4.47, "RPBE": -3.88, "rev-vdW-DF2": -4.21, "HSE06": -4.28}, "methods_on_its_sign": "they agree", "mean_from_12_to_16_in_the_cell": {"r²SCAN+rVV10": -4.06, "RPBE": -3.27, "rev-vdW-DF2": -3.71, "HSE06": -3.77}}, {"reaction": "F(g) → F(surface)", "mean_from_the_starting_surface": {"r²SCAN+rVV10": -5.33, "RPBE": -4.86, "rev-vdW-DF2": -5.38, "HSE06": -5.05}, "methods_on_its_sign": "they agree"}, {"reaction": "HF(g) → F(surface) + 1/2 H₂(g)", "mean_from_the_starting_surface": {"r²SCAN+rVV10": -1.66, "RPBE": -1.18, "rev-vdW-DF2": -1.49, "HSE06": -1.37}, "methods_on_its_sign": "they agree"}], "taking_off_an_atom": {"about": "The energy to take one atom of the surface into the gas, alone or with ligands from within 5 Å. PET-MAD-S ranked up to 12 unlike atoms that have enough within that reach, mostly with only their own and the nearest others, and DFT relaxed what the easiest of those left behind. That had no further search, so each value is an upper bound on its reaction's energy in this cell. A lone atom was taken from a modified site. Bonds and moves are net changes, since a like atom can drop into the hole. Only these products were tried.", "from_this_surface": [{"leaves_as": "SiF₃(g)", "its_unpaired_electrons_in_r²SCAN+rVV10": 1, "energy_eV": {"r²SCAN+rVV10": 3.48, "RPBE": 2.2, "rev-vdW-DF2": 3.3, "HSE06": 2.98}, "methods_on_the_sign": "they agree", "bonds_cut": {"C–Si": 1}, "its_ligands": "It had 3 of its 3 ligands already.", "atoms_tried": 8, "largest_move_of_the_rest_Å": 0.28}, {"leaves_as": "SiF₄(g)", "its_unpaired_electrons_in_r²SCAN+rVV10": 0, "energy_eV": {"r²SCAN+rVV10": 2.0, "RPBE": 0.01, "rev-vdW-DF2": 1.48, "HSE06": 1.17}, "methods_on_the_sign": "too near zero to tell", "bonds_cut": {"C–Si": 1, "Si–F": 3}, "net_bonds_gained_by_the_rest": {"Si–F": 3, "C–Si": -1}, "its_ligands": "It had 3 of its 4 ligands, but by the net change it left 1 of those behind, and took 2 from other atoms.", "atoms_tried": 7, "largest_move_of_the_rest_Å": 1.04}, {"leaves_as": "CF₄(g)", "its_unpaired_electrons_in_r²SCAN+rVV10": 0, "energy_eV": {"r²SCAN+rVV10": 6.83, "RPBE": 4.7, "rev-vdW-DF2": 6.27, "HSE06": 5.77}, "methods_on_the_sign": "they agree", "bonds_cut": {"C–C": 2, "Si–F": 4}, "net_bonds_gained_by_the_rest": {"C–Si": 1, "Si–Si": 1, "Si–F": 1}, "its_ligands": "It had none of its 4 ligands, and took 4 from other atoms.", "atoms_tried": 6, "largest_move_of_the_rest_Å": 1.49}], "from_the_starting_surface": [{"leaves_as": "Si(g)", "its_unpaired_electrons_in_r²SCAN+rVV10": 2, "energy_eV": {"r²SCAN+rVV10": 7.31, "RPBE": 6.17, "rev-vdW-DF2": 6.78, "HSE06": 7.17}, "methods_on_the_sign": "they agree", "bonds_cut": {"C–Si": 3}, "net_bonds_gained_by_the_rest": {"C–C": 2, "C–Si": -2}, "atoms_tried": 3, "largest_move_of_the_rest_Å": 2.42, "with_the_rest_in_its_lowest_known_form": {"about": "Another calculation reached a lower structure of the remaining atoms, by taking SiS off the surface with added S (1 in the cell). Getting there from this one may take several hops, which weren't calculated.", "energy_eV": {"r²SCAN+rVV10": 7.08, "RPBE": 5.91, "rev-vdW-DF2": 6.54, "HSE06": 6.98}}}]}, "the_modified_layer": {"about": "All in r²SCAN+rVV10, as means over each group. For the surface's own atoms, two numbers are the values before and after the modification. Bonds are judged by distance. A back bond joins two of the starting surface's atoms, other than H and terminal groups, and counts as broken once it's 25% longer or another atom has gone into it. ICOHP (more negative for a stronger covalent bond, and not a bond energy) and the bond order ICOBI come from our DFT code's own, still provisional projection, and compare only between bonds of the same elements. Bader's charges are left out where their basins are in doubt. Löwdin's depend on the projection, and show only trends.", "added_atoms": [{"atoms": "16 F, bonded to 1 Si", "height_over_those_Å": 0.86, "Bader_charge_e": -0.86, "Löwdin_charge_e": -0.45, "F–Si": {"length_Å": 1.581, "ICOHP_eV": -8.91, "ICOBI": 0.67}}], "lowest_and_highest_added_atom_over_the_starting_top_Å": [-0.55, 2.78], "mean_distance_to_the_nearest_like_added_atom_Å": {"F": 2.39}, "the_surface's_atoms": [{"atoms": "6 Si, bonded to 1 F of the added atoms", "rise_Å": 0.1, "Bader_charge_e": [2.79, 3.05], "change_of_Löwdin_charge_e": 0.25, "back_bonds_an_atom": {"before": 3.3, "kept": 3.0, "broken": 0.3}, "kept_back_bonds": {"to": "C", "length_Å": [1.827, 1.865], "ICOHP_eV": [-8.01, -7.37], "ICOBI": [0.953, 0.803]}}, {"atoms": "2 Si, bonded to 2 F of the added atoms", "rise_Å": 0.55, "Bader_charge_e": [2.74, 3.16], "change_of_Löwdin_charge_e": 0.53, "back_bonds_an_atom": {"before": 3.0, "kept": 2.0, "broken": 1.0}, "kept_back_bonds": {"to": "C", "length_Å": [1.796, 1.87], "ICOHP_eV": [-8.43, -7.44], "ICOBI": [1.054, 0.814]}}, {"atoms": "2 lifted Si, bonded to 3 F of the added atoms", "rise_Å": 1.94, "Bader_charge_e": [2.76, 3.28], "change_of_Löwdin_charge_e": 0.7, "back_bonds_an_atom": {"before": 3.0, "kept": 0.0, "broken": 3.0, "new": {"C": 1.0}}}], "broken_back_bonds_in_the_cell": 10}, "levels_eV": {"about": "The edges are the highest filled and lowest empty levels on the mesh, from the vacuum over the top face. The whole slab's are often states of its untreated back, so the upper half's take only levels with a third or more of their weight above about the starting slab's middle, and can jump by 1 eV or more as a level crosses that share. They are a thin slab's, which may be surface states, and aren't the bulk's ionisation energy or electron affinity.", "edges": {"r²SCAN+rVV10": {"before": {"whole_slab": [-5.64, -4.63], "upper_half": [-5.64, -4.63]}, "after": {"whole_slab": [-6.76, -6.46], "upper_half": [-6.76, -6.21]}}, "HSE06": {"before": {"whole_slab": [-5.95, -4.39], "upper_half": [-5.95, -4.39]}, "after": {"whole_slab": [-7.28, -6.42], "upper_half": [-7.28, -6.04]}}}, "rise_of_the_vacuum_level_over_the_held_atoms'_potential": {"r²SCAN+rVV10": 1.98, "RPBE": 1.91, "rev-vdW-DF2": 1.88, "HSE06": 2.18}}, "other_structures": {"others_that_r²SCAN+rVV10_relaxed_to_within_0.01_to_0.2_eV_a_cell": 0, "some_with_other_sites_or_bonds (which needn't be the next lowest)": [{"r²SCAN+rVV10_energy_above_this_one_eV_a_cell": 0.35, "added_atoms": "15 F bonded to 1 Si; 1 F bonded to 2 Si. Broken bonds of the surface's own: 11. New ones: 6."}]}, "structure": {"about": "Relaxed in r²SCAN+rVV10, in Cartesian Å, and without its 64 deepest atoms.", "cell": [[10.652, 0.0, 0.0], [0.0, 10.068, 0.0], [0.0, 0.0, 29.0]], "added": ["F 9.57 8.51 14.07", "F 4.24 8.51 14.07", "F 6.03 6.85 13.65", "F 0.71 6.85 13.65", "F 3.83 6.23 12.77", "F 9.16 6.23 12.77", "F 5.96 0.37 12.69", "F 0.64 0.37 12.69", "F 3.93 3.30 12.53", "F 9.25 3.30 12.53", "F 2.44 8.19 12.45", "F 7.77 8.19 12.45", "F 1.69 2.54 12.29", "F 7.02 2.54 12.29", "F 5.34 3.17 10.74", "F 0.02 3.17 10.74"], "others": ["Si 10.07 7.50 13.00", "Si 4.75 7.50 13.00", "Si 8.42 2.36 11.56", "Si 3.09 2.36 11.56", "Si 5.19 0.07 11.34", "Si 10.52 0.07 11.34", "C 10.57 8.23 11.33", "C 5.24 8.23 11.33", "C 3.55 0.69 11.23", "C 8.88 0.69 11.23", "Si 6.98 7.65 11.19", "Si 1.65 7.65 11.19", "C 6.75 5.77 10.97", "C 1.42 5.77 10.97", "C 5.54 5.56 10.60", "C 0.21 5.56 10.60", "Si 2.67 0.06 9.81", "Si 8.00 0.06 9.81", "C 2.64 3.13 9.80", "C 7.97 3.13 9.80", "C 4.44 5.66 9.78", "C 9.77 5.66 9.78", "Si 4.40 7.65 9.77", "Si 9.72 7.65 9.77", "C 6.20 0.62 9.76", "C 0.88 0.62 9.76", "Si 2.64 4.96 9.76", "Si 7.97 4.96 9.76", "C 2.63 8.19 9.72", "C 7.96 8.19 9.72", "Si 6.24 2.47 9.62", "Si 0.91 2.47 9.62", "Si 3.55 2.49 8.23", "Si 8.88 2.49 8.23", "Si 10.64 0.01 8.22", "Si 5.32 0.01 8.22", "C 10.64 8.17 8.21", "C 5.31 8.17 8.21", "C 3.54 0.61 8.19", "C 8.86 0.61 8.19", "C 7.15 5.64 8.19", "C 1.82 5.64 8.19", "Si 1.77 7.55 8.18", "Si 7.10 7.55 8.18", "C 0.00 3.14 8.14", "C 5.33 3.14 8.14", "Si 0.05 5.00 8.12", "Si 5.38 5.00 8.12"]}, "run_times": ["r²SCAN+rVV10 relaxation of the starting surface in our DFT code, with other functionals' single points (112 atoms): 855 s on 16 vCPUs (Intel Xeon).", "r²SCAN+rVV10 relaxations of a gas in our DFT code, with other functionals' single points, 8 runs (1 to 5 atoms): 29 to 1,851 s each on 8 vCPUs (AMD EPYC).", "relaxations with the treatment undone, on the learned potential PET-MAD-S (1.6): 20 s on 16 vCPUs (Intel Xeon 6975P-C).", "r²SCAN+rVV10 relaxations of the surfaces that products leave behind, in our DFT code, with other functionals' single points, 2 runs (111 to 123 atoms): 4,092 to 11,733 s each on 16 vCPUs (Intel Xeon).", "HSE06 single points in our DFT code, from r²SCAN+rVV10's states, 2 runs (112 to 128 atoms): 55 to 115 s each on one H100.", "basin hopping on the learned potentials PET-MAD-XS and PET-MAD-S (1.6), 4 runs (128 atoms): 2,900 to 4,067 s each on 16 vCPUs (AMD EPYC, Intel Xeon).", "random changes to structures, with no calculation: 8 s on 4 vCPUs (AMD EPYC).", "relaxations with a learned potential, and not DFT, 4 runs (128 atoms): 2 to 19 s each on one shared H100.", "r²SCAN+rVV10 relaxations of a coverage's candidates in our DFT code, with other functionals' single points, 2 runs (128 atoms): 1,850 to 3,546 s each on 16 vCPUs (AMD EPYC 9755, Intel Xeon).", "a look for atoms to remove, on the learned potential PET-MAD-S (1.6): 88 s on 16 vCPUs (Intel Xeon)."]}